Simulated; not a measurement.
{"formula": "HfZr2NiRh2Al3", "space_group": "Amm2", "property": "surface energy and work function", "of": {"face": "(0 1 1)", "terminations": ["Al, with ZrNiAl at 1.51 Å, Al at 3.02 Å, Rh at 3.56 Å and Hf at 3.99 Å beneath it as cut", "Rh, with Zr at 0.43 Å beneath it as cut"]}, "method": {"name": "r²SCAN on a slab", "program": "dft", "known_error": "In our r²SCAN tests, work functions were 0.2 eV too low on average and up to 0.7 (37 faces of 16 crystals), and five elements' mean surface energies within 21% of measurement; compounds' are untested."}, "notes": ["The slab has no spin, so any moment that Ni would take up at the face is left out.", "The surface stress is rough: in our test on one face of a metal, it went from 0.8 to 1.9 N/m with the mesh and the thickness.", "The cut breaks 16.4 Zr–Al (3.03 to 3.05 Å), 12.3 Rh–Al (2.71 to 2.74 Å), 8.2 Hf–Al (3.02 Å), 8.2 Zr–Rh (2.76 Å) and 4.1 Zr–Ni (2.87 Å) bonds per nm², for the two new faces together.", "The slab's two sides differ, so its energy and stress are their means, and any pair of numbers is in the order of the terminations.", "The slab is bare and stoichiometric. A learned potential (PET-OMat) chose its cut and starting positions, from which r²SCAN relaxed it, with its middle held. A reconstruction may have been missed, and no other thickness was tried.", "The values leave out spin–orbit coupling."], "values": {"mean_surface_energy_J_per_m2": 2.07, "work_function_eV": [4.12, 3.91], "mean_tensile_surface_stress_averaged_over_directions_N_per_m": 0.7, "outer_atoms_move_out_from_slab_middle_A": [{"Al": -0.27}, {"Rh": -0.18}]}, "structure": {"cell": {"a": 3.441, "b": 12.23, "c": 7.093}, "sites": [["Hf", "2a", 0, 0, 0], ["Zr", "4d", 0, 0.2028, 0.3928], ["Ni", "2a", 0, 0, 0.597], ["Rh", "4e", 0.5, 0.1653, 0.095], ["Al", "2b", 0.5, 0, 0.35], ["Al", "4e", 0.5, 0.1224, 0.7191]], "relaxed_in": "r²SCAN", "starting_structure": "a calculated one from the Open Quantum Materials Database", "slab": {"atoms": 27, "thickness_A": 18.4, "surface_cell": {"a": 3.44, "b": 7.07, "gamma": 90.0}}}, "ground_state": {"method": "r²SCAN", "program": "dft", "energy_above_hull_meV_per_atom": 1, "magnetic_order": "none"}, "notes_on_the_results": {"notes": ["Another cut of this face gives 2.09 J/m², as the mean of its two sides."]}, "run_times": {"this_property": ["The learned potential PET-OMat, first guess at the structure, which DFT may not use (9 atoms): 9 s on 4 vCPUs (AMD EPYC).", "The learned potential PET-OMat, screening and relaxations of candidate slabs, 3 runs (at most 112 atoms): from 37 s (1 face) to 4.7 min (12 faces) on 16 vCPUs (AMD EPYC), summing to 6.5 min.", "r²SCAN relaxation in a fixed cell, 4 runs (cell with vacuum): from 67 s (27 atoms, 66 k-points, 5 steps) to 2.5 min (45 atoms, 25 k-points, 7 steps) on 16 vCPUs, summing to 6.5 min.", "r²SCAN single point, 7 runs: from 37 s (9 atoms, 1,408 k-points) to 89 s (45 atoms, 49 k-points, cell with vacuum) on 16 vCPUs, summing to 6.3 min.", "Together these used 5.2 vCPU-hours.", "These runs were for 4 cuts of its faces together."]}}